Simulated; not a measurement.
{"formula": "Sr3Ca3As4P2", "space_group": "P-62m", "property": "lattice thermal conductivity", "of": {"temperature_K": 600}, "method": {"name": "the phonons' Boltzmann equation with three-phonon, four-phonon and isotope scattering, and wave-like tunnelling between branches, on forces from r²SCAN+rVV10", "program": "The DFT code, phono3py 4.13 and FourPhonon 1.3, with our own scripts for the force constants", "known_error": "In our test of r²SCAN near 300 K on 7 crystals with such strongly damped phonons, it was typically a factor of 1.4 from the measured value, and mostly too low."}, "notes": ["Sr and Ca are ordered here on sites with like surroundings, over which a real sample may mix them at random. The conductivity is the ordered model's. Scattering by disorder is left out, so the disordered alloy's may be several times lower, above all where it mixes unlike masses.", "The conductivity is a mean over directions, for the perfect lattice as it is at 0 K, whether or not that survives to this temperature.", "The force constants were fitted to the forces in 90 randomly displaced supercells, with Born charges found by perturbation theory with r²SCAN.", "The strongest bonds set the cubic forces' share, which says little of a loosely held atom.", "The carriers' medians are weighted by the heat that each mode carries, and that of the free path needn't be the product of the other two. These medians follow whichever modes still carry the heat, so more scattering can raise them.", "Branches are counted from the lowest at each wavevector.", "The phonons' mesh has 891 wavevectors, and a listed mode's share of the heat is that of all its equivalent wavevectors together. The modes nearest Γ also stand for the longer waves that the mesh misses, so their shares, and those of the lowest frequencies, depend on the mesh.", "Tunnelling between branches is in the conductivity, and is left out of the shares of the heat and of the medians.", "Wavevectors q are in the reciprocal axes of the conventional cell."], "caution": "Some of these results are doubtful; see the notes after them.", "structure": {"cell": {"a": 7.951, "c": 6.034}, "sites": [["Sr", "3f", 0.3527, 0, 0], ["Ca", "3g", 0.6948, 0, 0.5], ["As", "4h", "1/3", "2/3", 0.2945], ["P", "2e", 0, 0, 0.1931]], "relaxed_in": "r²SCAN+rVV10", "starting_structure": "a calculated one from the Open Quantum Materials Database"}, "values": {"conductivity_W_per_m_K": 1.7, "conductivity_by_axis_W_per_m_K": {"a": 1.7, "b": 1.7, "c": 1.8}, "isotopically_pure_conductivity_W_per_m_K": 1.8, "conductivity_in_100_nm_grains_W_per_m_K": 1.3, "conductivity_by_axis_within_one_100_nm_grain_W_per_m_K": {"a": 1.3, "b": 1.3, "c": 1.4}, "frequency_below_which_heat_is_carried_in_100_nm_grains_cm-1": {"50%": 57, "90%": 116}, "percent_of_heat_by_the_lowest_three_branches_in_100_nm_grains": 73, "lattice_thermal_diffusivity_mm2_per_s": 1.2, "isochoric_heat_capacity_MJ_per_m3_K": 1.48, "heat_carriers": {"median_free_path_nm": 18, "median_speed_km_per_s": 2.7, "median_lifetime_ps": 6.3, "percent_of_heat_capacity_that_carries_half_the_heat": 0.9}, "frequency_below_which_heat_is_carried_cm-1": {"50%": 50, "90%": 99}, "percent_of_heat_by_frequency_cm-1": {"0 to 20": 7, "20 to 40": 33, "40 to 60": 23, "60 to 80": 18, "80 to 100": 9, "100 to 120": 3, "120 to 140": 2, "over 140": 5}, "percent_of_heat_by_branch": {"1": 25, "2": 22, "3": 32, "4": 3, "5": 3, "6": 3, "7 to 36": 11}, "modes_that_carry_the_most_heat": [{"branch": 3, "at": "q = (1/9, 0, 0)", "equivalent_wavevectors": 6, "frequency_cm-1": 26, "speed_km_per_s": 4.7, "lifetime_ps": 32, "percent_of_heat": 7.0}, {"branch": 2, "at": "q = (1/9, 0, 1/11)", "equivalent_wavevectors": 12, "frequency_cm-1": 21, "speed_km_per_s": 2.8, "lifetime_ps": 53, "percent_of_heat": 6.8}, {"branch": 1, "at": "q = (1/9, 0, 0)", "equivalent_wavevectors": 6, "frequency_cm-1": 14, "speed_km_per_s": 2.7, "lifetime_ps": 75, "percent_of_heat": 5.2}, {"branch": 3, "at": "q = (0, 0, 1/11)", "equivalent_wavevectors": 2, "frequency_cm-1": 25, "speed_km_per_s": 5.0, "lifetime_ps": 53, "percent_of_heat": 4.3}, {"branch": 3, "at": "q = (1/9, 0, 1/11)", "equivalent_wavevectors": 12, "frequency_cm-1": 36, "speed_km_per_s": 4.8, "lifetime_ps": 6.4, "percent_of_heat": 2.4}, {"branch": 3, "at": "q = (1/9, 1/9, 0)", "equivalent_wavevectors": 6, "frequency_cm-1": 45, "speed_km_per_s": 4.7, "lifetime_ps": 11, "percent_of_heat": 1.7}, {"branch": 3, "at": "q = (2/9, 1/9, 1/11)", "equivalent_wavevectors": 24, "frequency_cm-1": 70, "speed_km_per_s": 3.9, "lifetime_ps": 4.4, "percent_of_heat": 1.6}, {"branch": 3, "at": "q = (1/9, 1/9, 1/11)", "equivalent_wavevectors": 12, "frequency_cm-1": 51, "speed_km_per_s": 4.5, "lifetime_ps": 5.6, "percent_of_heat": 1.6}], "heat_capacity_weighted_anharmonic_linewidth_percent_of_frequency": 5.1, "that_linewidth_without_four_phonon_scattering_percent": 3.4, "cubic_forces_at_classical_thermal_displacements_percent_of_harmonic": 28, "four_phonon_percent_of_heat_carrying_phonons_scattering": 8, "tunnelling_percent_of_conductivity": 10}, "ground_state": {"method": "r²SCAN+rVV10", "program": "dft", "energy_above_hull_meV_per_atom": 18, "magnetic_order": "none"}, "notes_on_the_results": {"notes": ["The conductivity would be 8% higher without four-phonon scattering, and unchanged in the relaxation-time approximation.", "Our own correction for the longest sound waves, which phono3py's mesh samples poorly, gives 11% of the conductivity.", "The grains' walls are taken to scatter every phonon. The conductivity in grains includes 0.18 W/(m K) of tunnelling, which was calculated again with the walls' scattering added to the modes' widths. The values by axis within one grain include tunnelling.", "Tunnelling isn't calculated again for the mean values without four-phonon scattering and with one isotope of each element, but is held at 0.18 W/(m K).", "By the fitted force constants, the lowest optical mode at Γ is 98 cm⁻¹, with 50% of its kinetic energy on As and 49% on Sr; and the lowest mode of the waves that double the cell, at M, is 61 cm⁻¹, moving the atoms mostly perpendicular to c, with 52% of its kinetic energy on As, 36% on Sr and 11% on Ca. A mode can be low because its atoms are heavy, so these shares needn't show which atom is held most loosely.", "At 600 K its phonons are strongly damped. Heat then also shifts their frequencies, which is left out, and can change the value by a third or more.", "A separate calculation of its harmonic spectrum, by frozen waves, found no imaginary mode at its own wavevectors.", "The remaining notes are on the crystal's structure and ground state.", "In r²SCAN+rVV10, a gap as narrow as this crystal's is often half the real one, or less."]}, "run_times": {"this_property": ["Drawing of randomly displaced supercells: 2 s on 4 vCPUs (AMD EPYC).", "r²SCAN+rVV10 single point, 94 runs: from 10 s (36 atoms, 18 k-points) to 89 s (60 atoms, 18 k-points) on 16 vCPUs, summing to 53 min.", "r²SCAN DFPT permittivity and Born charges with their ground state (12 atoms, 80 k-points, 175-point k-mesh for the density and further k-points of its own for the field's response): 1.9 min on 16 vCPUs (AMD EPYC).", "phono3py and FourPhonon, phonon Boltzmann transport with three-phonon scattering and randomly sampled four-phonon processes, after a fit of force constants to given forces (12 atoms, 891 three-phonon q-points): 4.8 min on 16 vCPUs (AMD EPYC).", "Together these used 16 vCPU-hours."]}}